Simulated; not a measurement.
{"formula": "NbCrB", "space_group": "Pnma", "property": "electric field gradients and quadrupole couplings", "method": {"name": "r²SCAN", "program": "dft", "known_error": "In our tests on 74 crystals, 83 quadrupole couplings of various elements lay typically 10% from the measured ones, and within 25% four times in five, though small ones can be far off."}, "notes": ["The gradients are for atoms at rest. Vzz is the tensor's principal value of largest size. A coupling is the size of eQVzz/h, for the isotope's tabulated quadrupole moment Q (Stone, IAEA, INDC(NDS)-0833, 2021).", "The remaining notes are on the crystal's structure and ground state.", "r²SCAN puts the magnetic metals Cr, Fe and Co too low in energy beside many of their compounds, so one that has been made can seem unstable, most of all where that element is among its competing phases."], "caution": "Some of these results are doubtful; see the notes after them.", "values": {"sites": {"Nb": {"Vzz_1e21_V_per_m2": 1.87, "asymmetry": 0.63, "isotope": "93Nb", "quadrupole_coupling_size_MHz": 14.4, "highest_NQR_line_MHz": 2.33}, "Cr": {"Vzz_1e21_V_per_m2": 2.97, "asymmetry": 0.35, "isotope": "53Cr", "quadrupole_coupling_size_MHz": 10.8, "highest_NQR_line_MHz": 5.49}, "B": {"Vzz_1e21_V_per_m2": -0.15, "asymmetry": 0.52, "Vzz_axis": "at 49° to its shortest bond (to Cr)", "isotope": "11B", "quadrupole_coupling_size_MHz": 0.143, "highest_NQR_line_MHz": 0.075}}}, "structure": {"cell": {"a": 6.016, "b": 3.14, "c": 7.269}, "sites": [["Nb", "4c", 0.0374, 0.25, 0.1711], ["Cr", "4c", 0.1323, 0.25, 0.5561], ["B", "4c", 0.2622, 0.25, 0.8629]], "relaxed_in": "r²SCAN", "starting_structure": "a calculated one from the Open Quantum Materials Database"}, "ground_state": {"method": "r²SCAN", "program": "dft", "energy_above_hull_meV_per_atom": 86, "magnetic_order": "none"}, "notes_on_the_results": {"notes": ["By Löwdin's projections, B's p orbital along the axis of Vzz holds 0.94 electrons, and the two across it 0.90 each on average. These counts move charge from anions to cations, so they compare only between sites with like neighbours, and to about 0.03 electron. In our tests an imbalance of under 0.2 electron followed the gradient poorly.", "At Nb and Cr, a coarser mesh of k-points may change the gradient by up to a quarter, or by 0.04 × 10²¹ V/m² where it is small."]}, "run_times": {"this_property": ["r²SCAN single point with electric field gradients (12 atoms, 1,440 k-points): 13 s on 16 vCPUs (AMD EPYC).", "r²SCAN single point with electric field gradients (12 atoms, 660 k-points): 22 s on 4 vCPUs (AMD EPYC).", "r²SCAN single point (12 atoms, 660 k-points): 29 s on 4 vCPUs (AMD EPYC).", "Together these used 6.9 vCPU-minutes."]}}